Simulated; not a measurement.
{"material": "amorphous TiO₂", "defect": "Ag in place of Ti", "method": "These results are calculated by density functional theory, in the hybrid HSE06 unless a key names another functional. The film is modelled by 6 periodic cells, with no surface, which were chosen from 8 for a low energy and a wide gap. First the learned potential PET-MAD-S 1.6 quenched them from the melt at about 50 K/ps, with springs to keep hot anions from pairing. r²SCAN then aged each by keeping whichever of over 100 local disturbances lowered it, and r²SCAN+rVV10 relaxed it to zero stress. Plain r²SCAN then relaxed its atoms once more. Each site is a random Ti atom of a cell. The film only relaxes about the defect, and isn't melted or annealed with it, so an impurity that was there during growth may be bonded otherwise. Our plane-wave PAW DFT code relaxed each charge at fixed volume and spin, first in r²SCAN (500 eV) from distorted starts and from the neighbouring charges' structures, and then in HSE06 (450 eV) from the best of those, at Γ. Spin–orbit coupling and zero-point motion are left out. Charged cells have Kumagai and Oba's correction, and vertical levels that of Gake et al., both in our own code, with the film's dielectric constants from perturbation theory in r²SCAN, at Γ in one to three of its cells.", "known_error": "In our tests, mostly on vacancies, H and main-group guests in oxides and nitrides, a site's thermodynamic level in HSE06 moved by 0.05 eV in VASP at the same structures (root mean square), by 0.2 in a cell four times as large, and by 0.2 with 60% more starts, which moved a mean of six sites by 0.1. Most hardly moved, and a few by 1 eV or more. Those starts moved HSE06's vertical levels by 0.4 eV, and formation energies in both HSE06 and r²SCAN by 0.2, apart from two sites in Si₃N₄. Where we compared them, HSE06's gaps of such cells lay from about 1.5 eV under measured ones (SiO₂ and AlN) to about 1 over (Nb₂O₅), so whether a level near an edge is in a real film's gap isn't settled.", "check_against_measurements": "In HSE06, eleven vertical levels in amorphous oxides were 0.9 eV from measured absorption, photoemission and detrapping energies (root mean square), which misses our bar of 0.6, though an absorption also has the attraction that these leave out. The error in a change was 1.2 eV, against 2.1 for predicting none. HSE06's thermodynamic levels in two silicate glasses failed against redox potentials in melts: under 80% of pairs were in order, and changes were worse than predicting none. A melt compensates each charge and these cells don't, and the errors follow the defect's charge, by about 1 eV for each unit.", "definitions": "A level is the Fermi level at which two relaxed charges are equal in energy, whatever barrier lies between them. A vertical level keeps the atoms of its first charge, and has no attraction between electron and hole. Each method's edges are its own highest filled and lowest empty levels of the same cell with nothing added. They can be tail states, and they and the film's own traps can lie on the miscoordinated atoms that a fast quench leaves. U is the level at which a charge gains an electron less that at which it loses one. It is given only at sites where every carrier is on or beside the defect, and the spin on the Ag changes in both steps with no bond between anions made or broken, so its mean needn't be the difference of the mean levels. A carrier counts as spread if under about half of it lies in a sphere of 15 atoms' volume. So small a cell can't hold a shallow, hydrogen-like state. A state with no unpaired electron is spin-restricted. Each method has its own state of each charge, which is the lowest that it found, except that one with a spread carrier has to be 0.7 eV lower to count, and one with a carrier trapped elsewhere 0.5 eV. Charges that weren't tried can be lower, as the film itself can trap further carriers. A bond is any contact within 0.45 Å of the covalent radii's sum that no third atom bridges at over 80°. Formation energies have the Fermi level at the method's own valence edge, and exchange atoms with fcc Ag and ω-Ti. They leave out what the glass itself gained, where undoing the defect shows a gain. If the Ag held all the change, its formal valence would be the charge plus 4. An atom's spin or share is that in its Voronoi cell.", "charges_tried": ["0", "−1", "−2", "−3"], "site": "1 of 6", "place_angstrom": [10.35, 5.62, 4.93], "bonds_of_the_Ti_that_was_there_in_r2scan": "O at 1.88, O at 1.92, O at 1.92, O at 1.94, O at 1.95, O at 2.04 Å", "the_host_cells_atoms_by_number_of_bonds_in_r2scan": {"O": {"2": 14, "3": 55, "4": 3}, "Ti": {"4": 1, "5": 11, "6": 22, "7": 2}}, "structure_before_relaxing_made_from_the_r2scan_host": {"lattice_angstrom": [[10.664, 0.099, 0.021], [0.099, 10.546, 0.112], [0.021, 0.118, 11.075]], "positions_angstrom": {"O1": [8.8, 3.4, 10.56], "O2": [9.72, 7.33, 10.16], "O3": [4.75, 6.49, 8.78], "O4": [3.1, 1.81, 10.62], "O5": [5.94, 9.86, 2.09], "O6": [5.13, 2.06, 8.07], "O7": [6.82, 10.5, 8.27], "O8": [3.29, 4.92, 2.75], "O9": [7.16, 10.32, 5.16], "O10": [10.29, 5.09, 1.02], "O11": [1.79, 2.48, 8.04], "O12": [2.86, 7.14, 7.31], "O13": [4.77, 0.85, 5.67], "O14": [10.26, 10.37, 5.11], "O15": [7.7, 7.9, 4.35], "O16": [4.46, 7.49, 2.28], "O17": [3.17, 9.18, 0.49], "O18": [6.52, 1.99, 11.0], "O19": [8.03, 10.03, 11.21], "O20": [10.56, 7.24, 7.83], "O21": [1.97, 7.42, 9.89], "O22": [2.68, 9.36, 2.98], "O23": [3.44, 0.05, 8.22], "O24": [3.84, 6.53, 4.94], "O25": [1.55, 10.35, 9.68], "O26": [4.18, 1.03, 3.21], "O27": [5.15, 9.0, 4.48], "O28": [8.65, 10.0, 3.05], "O29": [1.54, 6.83, 1.8], "O30": [9.84, 3.79, 7.91], "O31": [1.67, 1.27, 3.7], "O32": [7.6, 3.96, 4.65], "O33": [9.68, 2.14, 3.57], "O34": [9.09, 7.87, 1.73], "O35": [2.23, 4.7, 11.14], "O36": [9.08, 6.11, 3.54], "O37": [8.79, 5.57, 6.03], "O38": [9.51, 9.46, 8.94], "O39": [1.17, 9.17, 7.6], "O40": [0.3, 9.16, 2.86], "O41": [4.83, 3.27, 4.34], "O42": [8.1, 3.45, 1.87], "O43": [4.47, 4.78, 6.66], "O44": [0.3, 9.07, 0.34], "O45": [8.47, 1.62, 6.17], "O46": [6.2, 7.94, 11.08], "O47": [2.41, 3.32, 5.16], "O48": [3.74, 4.14, 9.2], "O49": [6.92, 1.63, 3.42], "O50": [5.19, 10.28, 10.47], "O51": [0.47, 2.68, 10.43], "O52": [5.61, 3.86, 1.54], "O53": [7.49, 5.64, 0.33], "O54": [6.21, 4.44, 9.73], "O55": [10.56, 7.53, 4.98], "O56": [2.18, 8.62, 5.2], "O57": [6.32, 6.72, 5.97], "O58": [9.71, 1.13, 1.04], "O59": [5.24, 8.75, 7.02], "O60": [1.5, 4.92, 8.7], "O61": [6.12, 5.5, 3.34], "O62": [4.41, 6.05, 11.19], "O63": [0.78, 4.79, 3.56], "O64": [0.85, 3.05, 1.94], "O65": [8.29, 8.88, 6.92], "O66": [8.31, 1.38, 9.09], "O67": [10.45, 3.67, 5.52], "O68": [1.2, 5.61, 6.14], "O69": [10.38, 1.09, 7.86], "O70": [7.39, 6.85, 8.74], "O71": [2.15, 0.57, 5.9], "O72": [7.06, 3.81, 7.34], "Ti73": [9.82, 2.92, 1.1], "Ti74": [3.1, 5.91, 9.79], "Ti75": [6.64, 3.42, 3.13], "Ti76": [5.33, 3.8, 8.12], "Ti77": [3.32, 10.65, 10.24], "Ti78": [4.73, 5.55, 1.94], "Ti79": [8.93, 7.76, 8.34], "Ti80": [7.44, 5.97, 4.61], "Ti81": [0.98, 4.05, 7.27], "Ti82": [3.41, 1.68, 4.71], "Ti83": [3.72, 8.1, 3.95], "Ti84": [9.38, 8.11, 3.58], "Ti85": [5.81, 10.7, 3.7], "Ti86": [1.64, 8.59, 1.57], "Ti87": [0.62, 2.85, 3.87], "Ti88": [0.65, 8.61, 9.5], "Ti89": [4.6, 6.89, 6.95], "Ti90": [1.29, 10.05, 4.34], "Ti91": [9.83, 2.5, 9.2], "Ti92": [6.24, 6.41, 10.04], "Ti93": [1.54, 0.41, 7.6], "Ti94": [1.39, 4.95, 1.73], "Ti95": [1.28, 7.54, 6.52], "Ti96": [9.12, 6.42, 0.58], "Ti97": [3.77, 4.58, 4.9], "Ti98": [5.05, 0.29, 7.38], "Ti99": [9.4, 9.91, 1.3], "Ti100": [5.06, 8.83, 0.93], "Ti101": [8.68, 0.77, 4.37], "Ti102": [2.23, 3.2, 9.84], "Ti103": [8.46, 3.6, 6.33], "Ti104": [6.75, 8.65, 5.86], "Ti105": [7.0, 3.58, 0.18], "Ti106": [6.84, 0.49, 10.09], "Ti107": [8.76, 10.77, 7.73], "Ag108": [10.35, 5.62, 4.93]}}, "gap_in_hse06_ev": 4.27, "gap_in_r2scan_ev": 3.01, "levels": [{"charges": "0/−1", "above_valence_edge_in_hse06_ev": 1.3, "below_conduction_edge_in_hse06_ev": 2.97, "above_valence_edge_in_r2scan_ev": 0.67, "notes_on_hse06": ["Here the spin changes on the atoms beside the Ag, and hardly on the Ag itself."]}, {"charges": "−1/−2", "above_valence_edge_in_hse06_ev": 1.94, "below_conduction_edge_in_hse06_ev": 2.33, "above_valence_edge_in_r2scan_ev": 1.31}, {"charges": "−2/−3", "above_valence_edge_in_hse06_ev": 1.99, "below_conduction_edge_in_hse06_ev": 2.27, "above_valence_edge_in_r2scan_ev": 1.41}], "vertical_levels": [{"from_charge": "0", "to_charge": "−1", "above_valence_edge_in_hse06_ev": 2.64, "below_conduction_edge_in_hse06_ev": 1.63}, {"from_charge": "−1", "to_charge": "0", "above_valence_edge_in_hse06_ev": 0.19, "below_conduction_edge_in_hse06_ev": 4.08}, {"from_charge": "−1", "to_charge": "−2", "above_valence_edge_in_hse06_ev": 3.36, "below_conduction_edge_in_hse06_ev": 0.91}, {"from_charge": "−2", "to_charge": "−1", "above_valence_edge_in_hse06_ev": 0.65, "below_conduction_edge_in_hse06_ev": 3.62}, {"from_charge": "−2", "to_charge": "−3", "above_valence_edge_in_hse06_ev": 3.13, "below_conduction_edge_in_hse06_ev": 1.13}, {"from_charge": "−3", "to_charge": "−2", "above_valence_edge_in_hse06_ev": 0.96, "below_conduction_edge_in_hse06_ev": 3.31}], "u_by_charge_in_hse06_ev": {"−2": 0.05}, "gained_by_the_glass_itself_in_hse06_ev": 0.04, "states_in_hse06": [{"charge": "0", "unpaired_electrons": 1, "carriers": "on or beside the defect", "lowest_of_the_charges_tried_at_fermi_levels": "below 1.30 eV", "formation_energy_in_r2scan_ev": 11.32, "bonds_of_the_added_Ag": "O at 1.93, O at 1.97, O at 1.98, O at 2.00, O at 2.31, O at 2.35 Å", "atoms_with_most_spin": [{"atom": "O37", "spin": 0.73, "from_the_added_atom_angstrom": 2.3, "bonds": "Ti at 2.05, Ti at 2.10, Ag at 2.31 Å"}, {"atom": "Ag108", "spin": 0.12}], "other_minima": [{"uncorrected_energy_over_this_in_hse06_ev": 0.5, "unpaired_electrons": 1}, {"uncorrected_energy_over_this_in_hse06_ev": 0.71, "unpaired_electrons": 1, "carriers": "some trapped elsewhere in the film"}], "unpaired_electrons_tried_in_either_method": [1, 3], "starts": {"HSE06": 4, "r²SCAN": 23}, "largest_force_ev_per_angstrom": 0.02, "relaxed_positions_of_atoms_that_moved_over_0.15_angstrom": {"O6": [5.4, 1.93, 8.68], "O7": [6.93, 10.49, 8.39], "O8": [3.34, 5.02, 2.46], "O12": [2.86, 6.85, 7.52], "O13": [4.69, 1.37, 6.17], "O18": [6.68, 2.04, 11.12], "O20": [10.51, 7.1, 7.55], "O23": [3.42, 0.17, 8.33], "O24": [3.74, 6.36, 4.9], "O26": [4.17, 0.83, 3.61], "O30": [9.89, 3.68, 7.78], "O37": [8.49, 5.61, 6.26], "O39": [1.29, 9.04, 7.74], "O41": [4.15, 3.34, 4.24], "O42": [8.23, 3.51, 1.82], "O43": [4.53, 4.57, 6.75], "O47": [2.07, 3.15, 5.5], "O49": [6.79, 1.72, 3.32], "O55": [10.56, 7.65, 4.87], "O59": [5.29, 9.12, 7.01], "O60": [1.57, 4.84, 8.55], "O63": [1.34, 4.59, 3.57], "O67": [10.3, 3.77, 5.39], "O68": [1.4, 5.53, 6.02], "O71": [2.13, 0.42, 5.95], "Ti73": [9.89, 2.9, 0.95], "Ti74": [3.06, 5.98, 9.45], "Ti75": [6.82, 3.49, 2.99], "Ti76": [5.39, 3.62, 8.3], "Ti78": [4.82, 5.61, 1.74], "Ti81": [1.03, 3.89, 7.11], "Ti82": [3.39, 1.73, 4.96], "Ti89": [4.57, 6.3, 6.77], "Ti95": [1.41, 7.47, 6.63], "Ti97": [2.99, 4.64, 4.5], "Ti98": [5.08, 0.31, 7.56]}}, {"charge": "−1", "unpaired_electrons": 0, "carriers": "on or beside the defect", "lowest_of_the_charges_tried_at_fermi_levels": "above 1.30 eV and below 1.94 eV", "formation_energy_in_r2scan_ev": 11.99, "correction_included_in_hse06_ev": -0.08, "bonds_of_the_added_Ag": "O at 1.93, O at 1.97, O at 1.98, O at 2.04, O at 2.36, O at 2.52 Å", "other_minima": [{"uncorrected_energy_over_this_in_hse06_ev": 0.11, "unpaired_electrons": 0}, {"uncorrected_energy_over_this_in_hse06_ev": 0.43, "unpaired_electrons": 2}], "unpaired_electrons_tried_in_either_method": [0, 2], "starts": {"HSE06": 3, "r²SCAN": 27}, "largest_force_ev_per_angstrom": 0.044, "relaxed_positions_of_atoms_that_moved_over_0.15_angstrom": {"O1": [8.86, 3.49, 10.45], "O2": [9.82, 7.27, 10.04], "O6": [5.36, 1.9, 8.76], "O7": [6.92, 10.49, 8.42], "O8": [3.36, 5.03, 2.46], "O9": [7.04, 10.39, 5.08], "O12": [2.86, 6.86, 7.51], "O13": [4.7, 1.43, 6.22], "O18": [6.68, 2.05, 11.13], "O20": [10.47, 7.09, 7.48], "O23": [3.41, 0.15, 8.34], "O24": [3.74, 6.36, 4.89], "O26": [4.16, 0.8, 3.65], "O30": [9.9, 3.72, 7.79], "O33": [9.63, 2.03, 3.69], "O37": [8.35, 5.6, 6.3], "O38": [9.61, 9.35, 8.86], "O39": [1.29, 9.03, 7.73], "O41": [4.17, 3.33, 4.24], "O42": [8.24, 3.52, 1.82], "O43": [4.56, 4.57, 6.76], "O45": [8.5, 1.39, 6.23], "O47": [2.1, 3.16, 5.52], "O49": [6.72, 1.76, 3.29], "O52": [5.75, 3.93, 1.47], "O55": [10.62, 7.67, 4.83], "O56": [2.26, 8.52, 5.29], "O57": [6.13, 6.84, 5.96], "O59": [5.28, 9.16, 7.01], "O60": [1.58, 4.85, 8.54], "O63": [1.38, 4.53, 3.55], "O67": [10.33, 3.77, 5.4], "O68": [1.44, 5.54, 5.99], "O71": [2.14, 0.43, 5.96], "O72": [7.03, 3.49, 7.37], "Ti73": [9.88, 2.9, 0.93], "Ti74": [3.05, 5.98, 9.44], "Ti75": [6.83, 3.53, 2.99], "Ti76": [5.42, 3.58, 8.28], "Ti78": [4.84, 5.62, 1.75], "Ti81": [1.04, 3.9, 7.09], "Ti82": [3.4, 1.74, 4.99], "Ti89": [4.56, 6.3, 6.77], "Ti95": [1.4, 7.48, 6.61], "Ti97": [3.0, 4.63, 4.49], "Ti98": [5.07, 0.33, 7.59], "Ti101": [8.75, 0.67, 4.51], "Ti103": [8.42, 3.81, 6.35], "Ti104": [6.63, 8.74, 5.88], "Ti105": [7.12, 3.65, 0.11], "Ag108": [10.46, 5.75, 4.93]}}, {"charge": "−2", "unpaired_electrons": 1, "carriers": "on or beside the defect", "lowest_of_the_charges_tried_at_fermi_levels": "above 1.94 eV and below 1.99 eV", "formation_energy_in_r2scan_ev": 13.3, "correction_included_in_hse06_ev": -0.17, "bonds_of_the_added_Ag": "O at 2.05, O at 2.10, O at 2.23, O at 2.25, O at 2.46, O at 2.50 Å", "atoms_with_most_spin": [{"atom": "Ag108", "spin": 0.48}, {"atom": "O68", "spin": 0.19, "from_the_added_atom_angstrom": 2.0, "bonds": "Ti at 1.94, Ti at 2.00, Ag at 2.05 Å"}, {"atom": "O36", "spin": 0.11, "from_the_added_atom_angstrom": 2.1, "bonds": "Ti at 1.92, Ti at 2.04, Ag at 2.10, Ti at 2.41 Å"}], "unpaired_electrons_tried_in_either_method": [1], "starts": {"HSE06": 3, "r²SCAN": 18}, "largest_force_ev_per_angstrom": 0.038, "relaxed_positions_of_atoms_that_moved_over_0.15_angstrom": {"O2": [9.96, 6.9, 10.51], "O3": [5.04, 6.46, 8.67], "O5": [5.8, 9.97, 2.09], "O6": [5.49, 1.91, 8.6], "O7": [6.91, 10.35, 8.44], "O8": [3.4, 5.07, 2.43], "O9": [7.06, 10.45, 5.11], "O10": [10.29, 4.94, 1.34], "O11": [1.83, 2.35, 7.94], "O12": [3.03, 6.77, 7.61], "O13": [4.61, 1.12, 6.16], "O14": [10.09, 10.53, 5.06], "O17": [3.11, 9.26, 0.63], "O18": [6.54, 2.08, 11.15], "O19": [7.9, 10.13, 11.24], "O20": [10.55, 7.05, 7.9], "O21": [2.0, 7.26, 9.95], "O22": [2.52, 9.13, 3.21], "O23": [3.4, 0.05, 8.37], "O24": [3.88, 6.29, 4.9], "O25": [1.5, 10.62, 9.81], "O26": [4.06, 0.98, 3.63], "O28": [8.56, 10.13, 2.93], "O31": [1.48, 1.1, 3.9], "O32": [7.62, 4.19, 4.64], "O33": [9.65, 2.22, 3.32], "O34": [9.0, 8.02, 1.65], "O36": [9.08, 6.31, 3.36], "O37": [8.74, 5.85, 6.16], "O38": [9.49, 9.23, 9.11], "O39": [1.23, 8.9, 7.89], "O40": [0.23, 9.31, 2.74], "O41": [4.8, 3.66, 4.06], "O43": [4.76, 4.57, 6.76], "O45": [8.4, 1.89, 5.9], "O47": [2.51, 3.1, 5.41], "O49": [6.76, 1.78, 3.42], "O51": [0.52, 2.68, 10.28], "O54": [6.37, 4.49, 9.79], "O55": [10.55, 8.11, 4.88], "O56": [2.27, 8.25, 5.41], "O58": [9.76, 1.13, 0.89], "O59": [5.31, 9.02, 7.03], "O60": [1.61, 4.76, 8.54], "O61": [6.31, 5.77, 3.16], "O62": [4.47, 6.07, 11.03], "O63": [1.51, 4.47, 3.59], "O66": [8.37, 1.33, 9.23], "O67": [10.55, 3.52, 5.48], "O68": [1.42, 5.53, 6.09], "O69": [10.31, 0.93, 7.84], "O70": [7.69, 6.78, 8.81], "O71": [1.99, 0.13, 6.0], "O72": [7.21, 3.77, 7.41], "Ti73": [9.79, 2.88, 1.31], "Ti74": [3.2, 5.91, 9.49], "Ti75": [6.53, 3.58, 3.21], "Ti76": [5.55, 3.64, 8.33], "Ti77": [3.22, 10.78, 10.36], "Ti78": [4.88, 5.72, 1.7], "Ti79": [8.81, 7.11, 7.46], "Ti80": [7.51, 6.11, 4.45], "Ti81": [1.06, 3.82, 7.05], "Ti82": [3.08, 1.35, 5.14], "Ti84": [9.26, 8.34, 3.5], "Ti87": [0.66, 2.69, 3.85], "Ti88": [0.36, 8.05, 9.69], "Ti89": [4.75, 6.29, 6.79], "Ti90": [1.07, 9.61, 4.54], "Ti92": [6.38, 6.47, 10.0], "Ti93": [1.41, 0.18, 7.88], "Ti94": [1.5, 4.82, 1.62], "Ti95": [1.53, 7.33, 6.82], "Ti96": [9.14, 6.32, 0.95], "Ti97": [3.34, 4.56, 4.37], "Ti98": [5.05, 0.22, 7.62], "Ti101": [8.6, 0.92, 4.33], "Ti104": [6.63, 8.8, 5.84], "Ti106": [6.76, 0.64, 10.11], "Ti107": [8.82, 10.4, 8.08], "Ag108": [10.68, 5.88, 4.64]}}, {"charge": "−3", "unpaired_electrons": 0, "carriers": "on or beside the defect", "lowest_of_the_charges_tried_at_fermi_levels": "above 1.99 eV", "formation_energy_in_r2scan_ev": 14.71, "correction_included_in_hse06_ev": -0.19, "bonds_of_the_added_Ag": "O at 2.20, O at 2.25, O at 2.28, O at 2.41 Å", "other_minima": [{"uncorrected_energy_over_this_in_hse06_ev": 0.1, "unpaired_electrons": 0}], "unpaired_electrons_tried_in_either_method": [0, 2], "starts": {"HSE06": 2, "r²SCAN": 19}, "largest_force_ev_per_angstrom": 0.036, "relaxed_positions_of_atoms_that_moved_over_0.15_angstrom": {"O2": [9.94, 6.87, 10.54], "O3": [5.04, 6.43, 8.65], "O4": [3.14, 1.95, 10.68], "O5": [5.8, 9.97, 2.08], "O6": [5.5, 1.92, 8.58], "O7": [6.92, 10.35, 8.45], "O8": [3.43, 5.13, 2.47], "O9": [7.06, 10.44, 5.12], "O10": [10.31, 4.95, 1.37], "O12": [3.04, 6.82, 7.62], "O13": [4.63, 1.08, 6.17], "O14": [10.12, 10.62, 5.07], "O17": [3.11, 9.27, 0.62], "O18": [6.52, 2.09, 11.15], "O19": [7.9, 10.16, 11.25], "O20": [10.52, 7.03, 7.9], "O21": [1.99, 7.25, 9.98], "O22": [2.52, 9.13, 3.21], "O23": [3.39, 0.05, 8.38], "O24": [3.88, 6.31, 4.91], "O25": [1.49, 10.67, 9.83], "O26": [4.07, 0.97, 3.65], "O28": [8.57, 10.11, 2.94], "O31": [1.52, 1.11, 3.91], "O32": [7.63, 4.19, 4.61], "O33": [9.64, 2.21, 3.29], "O34": [9.01, 8.05, 1.58], "O36": [8.93, 6.34, 3.21], "O37": [8.75, 5.82, 6.13], "O38": [9.48, 9.23, 9.15], "O39": [1.22, 8.88, 7.91], "O40": [0.23, 9.32, 2.71], "O41": [4.81, 3.61, 4.07], "O43": [4.72, 4.58, 6.74], "O44": [0.3, 8.93, 0.27], "O45": [8.38, 1.92, 5.88], "O47": [2.59, 3.08, 5.56], "O48": [3.89, 4.09, 9.2], "O49": [6.77, 1.77, 3.4], "O54": [6.38, 4.49, 9.77], "O55": [10.51, 8.19, 4.84], "O56": [2.24, 8.22, 5.4], "O58": [9.77, 1.13, 0.88], "O59": [5.31, 9.01, 7.05], "O60": [1.67, 4.79, 8.61], "O61": [6.26, 5.75, 3.18], "O62": [4.48, 6.07, 11.02], "O63": [1.64, 4.32, 3.63], "O67": [10.61, 3.43, 5.52], "O68": [1.44, 5.5, 6.17], "O69": [10.3, 0.92, 7.85], "O70": [7.69, 6.77, 8.8], "O71": [2.01, 0.13, 6.03], "Ti74": [3.17, 5.92, 9.46], "Ti75": [6.54, 3.57, 3.18], "Ti76": [5.52, 3.66, 8.33], "Ti77": [3.21, 10.8, 10.37], "Ti78": [4.88, 5.72, 1.69], "Ti79": [8.79, 7.08, 7.43], "Ti80": [7.51, 6.1, 4.41], "Ti81": [1.08, 3.83, 7.01], "Ti82": [3.09, 1.34, 5.17], "Ti84": [9.23, 8.32, 3.46], "Ti87": [0.64, 2.65, 3.84], "Ti88": [0.33, 7.99, 9.71], "Ti89": [4.75, 6.31, 6.79], "Ti90": [1.03, 9.57, 4.52], "Ti93": [1.41, 0.12, 7.89], "Ti94": [1.54, 4.79, 1.67], "Ti95": [1.51, 7.25, 6.79], "Ti96": [9.1, 6.3, 1.01], "Ti97": [3.39, 4.53, 4.45], "Ti98": [5.05, 0.2, 7.65], "Ti101": [8.61, 0.95, 4.33], "Ti104": [6.64, 8.8, 5.85], "Ti106": [6.77, 0.66, 10.11], "Ti107": [8.82, 10.39, 8.1], "Ag108": [10.72, 5.83, 4.38]}}]}